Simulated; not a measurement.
{"material": "amorphous Ga₀.₆Al₀.₄O₁.₅ on monolayer MoS₂", "family": "amorphous insulators on monolayer channels", "design": {"channel": "MoS2", "host": "Ga", "guest": "Al", "share": 0.4, "nitrogen": 0}, "what": "one periodic stack of amorphous Ga₀.₆Al₀.₄O₁.₅ and monolayer MoS₂, with two interfaces", "formula": "Al22Ga32Mo12H8O85S24", "method": "A stack is periodic, with one perfect trigonal prismatic sheet of 12 formula units between the two faces of a film of the insulator. The film was melted and quenched alone by the learned potential PET-MAD, with every mass set to 25 u, and four hydrogens on each face, which extra anions balance (two H₂O in an oxide). Restraints kept it within 21 Å, the anions apart, and each hydrogen on an anion near its face. That potential, with D3's dispersion, laid the sheet on the film and set the stack's height. Then r²SCAN+rVV10 relaxed its atoms for up to about eight steps at Γ, and r²SCAN at one other k-point lined up the sheet and the film's middle by the potentials at their atoms. The insulator's edges are medians over 6 cells of the glass alone, which PET-MAD quenched and r²SCAN relaxed. They are from PBE0 with 1/ε∞ of exact exchange, in one snapshot of PET-MAD's zero-point and 300 K vibrations. The sheet is cut from the 2H crystal, as r²SCAN+rVV10 relaxes that. Its edges are the free sheet's in HSE06, each moved as spin–orbit coupling moves r²SCAN's. The code is our DFT code, but for the crystal, the spin–orbit shifts and the glass's ε∞, which are VASP's.", "check_against_measurements": {"summary": "This method failed its check, against 20 barriers for holes by photoemission on MoS₂ and WS₂ of one or more layers. A change of insulator was 1.31 eV off (root mean square), where 0.5 was allowed and predicting no change gives 1.28. The values were 1.0 eV off, and the worst, one each of TiO₂ and ZnO, 2.5 eV. Three changes of channel on silica were 0.95 eV off, against 0.57. Six conduction edges by internal photoemission were from 0.4 eV too low to 1.4 eV too high. These figures are from before hydrogen was tethered to the anions in the melt. The channel's gap, which the barrier for electrons subtracts, is unchecked, as are the density, the permittivity and the bonds.", "properties": {}}, "caveats": ["The barriers rest on the dipoles of the film's faces, which the potential and the assumed amount of hydrogen set, and the standard errors leave that out. The potential feels no long-range field, and nothing keeps a film unpolarised. So a stack's barriers are for the film's middle, between faces whose own can differ by 2 eV. An insulator that is grown on a sheet may meet it quite differently, and its screening of the sheet's gap isn't included.", "A stack has a gap if r²SCAN gives it over 0.3 eV at its one k-point. The others are averaged in, and the mean is unsound if they are the majority.", "By our own rule, a cell is partly crystallised if its cations' strongest Bragg peak is over half a perfect crystal's. Glassy ones have 0.15 to 0.4 of it, and some lie between.", "The hybrid's gaps of these glasses can miss those of real films by about 2 eV either way. Silica's is 9.9 eV against a measured 8.9 (Afanas'ev and Stesmans, 2000).", "The quick quench leaves defects in some films, such as molecules of water, or silicon with under four anions."], "this_stack": {"electron_barrier_ev": 1.256, "hole_barrier_ev": 2.039, "r2scan_gap_at_one_k_point_ev": 2.116}, "mean_of_all_stacks": {"electron_barrier_ev": 0.703, "hole_barrier_ev": 2.592, "percent_with_a_gap": 100.0}, "partly_crystallised": false, "strongest_bragg_peak_of_the_cations": 0.215, "closest_pair_across_without_hydrogen": {"atoms": "S–O", "angstrom": 2.89}, "hydrogens_on_no_anion": 0, "oxygens_with_two_or_more_hydrogens": 0, "quench_ps": 14.7, "structure_from_learned_potential": {"lattice_angstrom": [[11.0, 0.0, 0.0], [-5.5, 9.526, 0.0], [0.0, 0.0, 25.959]], "sites_fractional": [["Mo", 0.1652, 0.6822, 0.0573], ["S", 0.8319, 0.3489, 0.9974], ["S", 0.8322, 0.3492, 0.1171], ["Mo", 0.3313, 0.015, 0.0572], ["S", 0.9992, 0.6808, 0.997], ["S", 0.9991, 0.683, 0.1169], ["Mo", 0.1645, 0.1811, 0.0566], ["S", 0.8305, 0.8484, 0.9972], ["S", 0.833, 0.8497, 0.117], ["Mo", 0.3326, 0.5154, 0.0575], ["S", 0.9976, 0.1812, 0.997], ["S", 0.9985, 0.181, 0.1168], ["Mo", 0.4982, 0.8487, 0.058], ["S", 0.1662, 0.5156, 0.9976], ["S", 0.1655, 0.5153, 0.1168], ["Mo", 0.4995, 0.35, 0.0579], ["S", 0.1658, 0.015, 0.9964], ["S", 0.1624, 0.0145, 0.1159], ["Mo", 0.6655, 0.6823, 0.0577], ["S", 0.3332, 0.3495, 0.9975], ["S", 0.3308, 0.3473, 0.1172], ["Mo", 0.8318, 0.0152, 0.0572], ["S", 0.4989, 0.6834, 0.9984], ["S", 0.4986, 0.6819, 0.1178], ["Mo", 0.6657, 0.1823, 0.0574], ["S", 0.3321, 0.8481, 0.9978], ["S", 0.3312, 0.849, 0.1175], ["Mo", 0.8332, 0.516, 0.0574], ["S", 0.4989, 0.1845, 0.9985], ["S", 0.4993, 0.1829, 0.1171], ["Mo", 0.998, 0.8476, 0.0563], ["S", 0.6661, 0.5161, 0.9979], ["S", 0.6668, 0.5164, 0.1176], ["Mo", 0.9983, 0.3479, 0.0571], ["S", 0.6645, 0.0145, 0.9979], ["S", 0.6661, 0.0162, 0.1174], ["Al", 0.2446, 0.1895, 0.5576], ["Ga", 0.7531, 0.1597, 0.4781], ["Al", 0.5848, 0.0859, 0.3096], ["O", 0.8311, 0.108, 0.6404], ["Al", 0.9569, 0.5696, 0.4253], ["Ga", 0.6274, 0.3695, 0.4345], ["Ga", 0.9557, 0.2305, 0.5467], ["Ga", 0.3603, 0.7684, 0.2831], ["O", 0.4357, 0.0798, 0.6924], ["O", 0.2982, 0.386, 0.6721], ["O", 0.353, 0.6933, 0.699], ["O", 0.207, 0.6975, 0.3258], ["Ga", 0.9968, 0.9334, 0.537], ["Al", 0.1843, 0.6996, 0.7081], ["Ga", 0.473, 0.1413, 0.846], ["O", 0.5249, 0.4707, 0.4537], ["O", 0.7496, 0.5125, 0.7528], ["O", 0.1864, 0.5642, 0.8596], ["O", 0.9583, 0.6849, 0.3736], ["Ga", 0.5568, 0.8555, 0.4081], ["O", 0.2547, 0.959, 0.4064], ["Al", 0.1489, 0.8001, 0.3648], ["O", 0.4591, 0.6403, 0.7841], ["O", 0.9465, 0.6339, 0.8379], ["O", 0.7071, 0.2043, 0.7357], ["O", 0.6948, 0.8407, 0.3666], ["O", 0.0385, 0.3582, 0.324], ["O", 0.6132, 0.8425, 0.6458], ["O", 0.8096, 0.0853, 0.8184], ["O", 0.2914, 0.8396, 0.6137], ["O", 0.0908, 0.3308, 0.4966], ["Al", 0.357, 0.2695, 0.6736], ["Al", 0.7978, 0.4434, 0.5319], ["O", 0.3055, 0.062, 0.2085], ["O", 0.2109, 0.078, 0.5049], ["Al", 0.0434, 0.8557, 0.7105], ["O", 0.2816, 0.1692, 0.73], ["O", 0.9584, 0.4108, 0.4108], ["O", 0.0304, 0.9712, 0.6698], ["Ga", 0.5283, 0.4776, 0.526], ["Ga", 0.8327, 0.6677, 0.8001], ["O", 0.5518, 0.3566, 0.6764], ["O", 0.7819, 0.0674, 0.5357], ["O", 0.4717, 0.6814, 0.2921], ["O", 0.9079, 0.8171, 0.7547], ["Ga", 0.2979, 0.7099, 0.4532], ["Al", 0.3419, 0.0438, 0.7522], ["O", 0.2031, 0.8731, 0.7361], ["O", 0.6763, 0.9035, 0.7501], ["O", 0.5752, 0.116, 0.6124], ["O", 0.2304, 0.6247, 0.2372], ["O", 0.8183, 0.341, 0.6579], ["Al", 0.0549, 0.3198, 0.4292], ["Ga", 0.6196, 0.6732, 0.3299], ["O", 0.265, 0.6354, 0.5172], ["O", 0.9529, 0.9063, 0.4685], ["O", 0.1377, 0.6922, 0.4281], ["O", 0.5566, 0.8659, 0.85], ["O", 0.9994, 0.3422, 0.2298], ["Ga", 0.2265, 0.4612, 0.5459], ["Al", 0.0424, 0.5566, 0.8228], ["O", 0.2827, 0.1973, 0.3079], ["O", 0.0306, 0.7081, 0.6762], ["O", 0.1596, 0.9213, 0.3109], ["Ga", 0.9393, 0.0255, 0.6304], ["O", 0.9922, 0.2448, 0.7246], ["O", 0.04, 0.0381, 0.3871], ["Ga", 0.3608, 0.7519, 0.5754], ["O", 0.6144, 0.1852, 0.4527], ["O", 0.7328, 0.4189, 0.369], ["O", 0.7409, 0.6428, 0.2966], ["O", 0.4725, 0.5849, 0.8877], ["O", 0.4775, 0.0368, 0.8995], ["O", 0.0554, 0.119, 0.5709], ["O", 0.417, 0.6597, 0.4151], ["O", 0.3373, 0.5863, 0.6006], ["O", 0.5111, 0.1962, 0.303], ["Ga", 0.6763, 0.8475, 0.5275], ["Ga", 0.6275, 0.0067, 0.7943], ["O", 0.9281, 0.5478, 0.579], ["Ga", 0.0834, 0.5168, 0.2835], ["O", 0.3206, 0.16, 0.6138], ["O", 0.0454, 0.8306, 0.5728], ["Al", 0.2763, 0.527, 0.6629], ["O", 0.7406, 0.7584, 0.8292], ["Ga", 0.0969, 0.0567, 0.3189], ["Ga", 0.6641, 0.7136, 0.6213], ["Al", 0.2096, 0.1888, 0.7888], ["O", 0.885, 0.1493, 0.4304], ["Ga", 0.6161, 0.229, 0.6731], ["O", 0.691, 0.8853, 0.4592], ["O", 0.0677, 0.3666, 0.5928], ["Al", 0.4505, 0.0529, 0.4188], ["O", 0.0292, 0.0815, 0.7995], ["Al", 0.8293, 0.5768, 0.3282], ["O", 0.5387, 0.0008, 0.3694], ["O", 0.4852, 0.476, 0.3519], ["Ga", 0.1427, 0.0143, 0.4405], ["O", 0.1201, 0.5366, 0.6705], ["Ga", 0.8458, 0.9348, 0.7899], ["Ga", 0.9826, 0.2373, 0.794], ["O", 0.9725, 0.0779, 0.2817], ["O", 0.625, 0.3939, 0.5444], ["Ga", 0.7496, 0.3508, 0.7861], ["Ga", 0.858, 0.9627, 0.4186], ["Al", 0.4007, 0.4861, 0.4108], ["Ga", 0.2722, 0.5372, 0.7968], ["Ga", 0.3758, 0.0236, 0.6251], ["O", 0.5992, 0.6577, 0.552], ["O", 0.1943, 0.3445, 0.8029], ["Ga", 0.6537, 0.0031, 0.6056], ["O", 0.9235, 0.3776, 0.809], ["Al", 0.4449, 0.2917, 0.3409], ["O", 0.3084, 0.1174, 0.8182], ["O", 0.4723, 0.0263, 0.7908], ["Ga", 0.3273, 0.0602, 0.2764], ["Ga", 0.9817, 0.4542, 0.6238], ["Ga", 0.5365, 0.7505, 0.7153], ["O", 0.8125, 0.5116, 0.4677], ["O", 0.1602, 0.6114, 0.7702], ["O", 0.2238, 0.3715, 0.4092], ["O", 0.8206, 0.8787, 0.5797], ["O", 0.7798, 0.6369, 0.6388], ["O", 0.7713, 0.1828, 0.3059], ["O", 0.9097, 0.4967, 0.2948], ["O", 0.4557, 0.9518, 0.2689], ["Ga", 0.8598, 0.3497, 0.3473], ["Al", 0.9535, 0.6975, 0.6151], ["Al", 0.9433, 0.2148, 0.2807], ["Al", 0.5624, 0.7084, 0.8406], ["O", 0.4556, 0.2261, 0.402], ["O", 0.583, 0.6228, 0.6886], ["O", 0.4361, 0.8955, 0.4518], ["O", 0.8429, 0.3133, 0.5227], ["Al", 0.8491, 0.2205, 0.6938], ["O", 0.6258, 0.3115, 0.8369], ["O", 0.5367, 0.8798, 0.5529], ["O", 0.3363, 0.3712, 0.5439], ["Al", 0.6759, 0.5321, 0.6933], ["H", 0.4081, 0.5831, 0.2851], ["H", 0.2367, 0.5885, 0.2039], ["H", 0.9501, 0.3376, 0.1985], ["H", 0.3333, 0.0004, 0.1929], ["H", 0.5142, 0.8976, 0.8759], ["H", 0.557, 0.0957, 0.9208], ["H", 0.1919, 0.5225, 0.8915], ["H", 0.4989, 0.517, 0.8973]]}, "structure_after_r2scan": {"lattice_angstrom": [[11.0, 0.0, 0.0], [-5.5, 9.526, 0.0], [0.0, 0.0, 25.959]], "sites_fractional": [["Mo", 0.1621, 0.7085, 0.0545], ["S", 0.8293, 0.3751, 0.994], ["S", 0.8294, 0.3751, 0.1146], ["Mo", 0.3288, 0.0421, 0.0542], ["S", 0.9961, 0.7079, 0.9938], ["S", 0.9958, 0.7094, 0.1144], ["Mo", 0.1627, 0.2085, 0.0537], ["S", 0.8287, 0.8749, 0.9936], ["S", 0.8301, 0.8753, 0.1143], ["Mo", 0.3303, 0.5423, 0.0543], ["S", 0.9957, 0.2083, 0.9937], ["S", 0.9962, 0.2073, 0.1141], ["Mo", 0.4956, 0.8752, 0.0548], ["S", 0.1628, 0.5417, 0.9944], ["S", 0.1629, 0.5414, 0.1142], ["Mo", 0.4964, 0.3761, 0.0546], ["S", 0.1631, 0.0419, 0.9934], ["S", 0.161, 0.0418, 0.1136], ["Mo", 0.6627, 0.709, 0.0543], ["S", 0.3302, 0.376, 0.994], ["S", 0.3289, 0.3747, 0.1145], ["Mo", 0.8297, 0.0415, 0.0542], ["S", 0.4961, 0.7102, 0.9945], ["S", 0.4963, 0.7085, 0.1149], ["Mo", 0.6626, 0.2089, 0.0544], ["S", 0.3283, 0.8744, 0.9945], ["S", 0.3287, 0.8751, 0.1145], ["Mo", 0.8296, 0.5421, 0.0543], ["S", 0.4957, 0.2101, 0.9946], ["S", 0.4961, 0.209, 0.1144], ["Mo", 0.9958, 0.8752, 0.0536], ["S", 0.663, 0.5424, 0.9941], ["S", 0.6633, 0.5427, 0.1146], ["Mo", 0.9955, 0.3741, 0.0542], ["S", 0.6628, 0.0413, 0.9948], ["S", 0.6634, 0.0424, 0.1147], ["Al", 0.2457, 0.1826, 0.5584], ["Ga", 0.7531, 0.1524, 0.4788], ["Al", 0.584, 0.0794, 0.3102], ["O", 0.8312, 0.1006, 0.6416], ["Al", 0.9575, 0.5638, 0.4268], ["Ga", 0.6268, 0.3621, 0.4354], ["Ga", 0.9563, 0.2237, 0.5472], ["Ga", 0.3606, 0.7626, 0.2843], ["O", 0.4373, 0.0715, 0.6935], ["O", 0.2994, 0.3801, 0.6728], ["O", 0.3545, 0.6871, 0.7], ["O", 0.2082, 0.691, 0.3273], ["Ga", 0.9971, 0.9272, 0.5384], ["Al", 0.1848, 0.6928, 0.7088], ["Ga", 0.4744, 0.1371, 0.8466], ["O", 0.5251, 0.4648, 0.4544], ["O", 0.7524, 0.5066, 0.753], ["O", 0.1883, 0.5587, 0.8603], ["O", 0.9576, 0.6782, 0.3751], ["Ga", 0.5565, 0.8492, 0.4092], ["O", 0.2541, 0.9516, 0.4073], ["Al", 0.1481, 0.793, 0.3659], ["O", 0.4605, 0.634, 0.7854], ["O", 0.9473, 0.6278, 0.8384], ["O", 0.7082, 0.1955, 0.7371], ["O", 0.6942, 0.8334, 0.3675], ["O", 0.0376, 0.3501, 0.3255], ["O", 0.6138, 0.8358, 0.6466], ["O", 0.8108, 0.0795, 0.8194], ["O", 0.2926, 0.833, 0.6146], ["O", 0.0917, 0.3232, 0.4973], ["Al", 0.3573, 0.263, 0.6742], ["Al", 0.7969, 0.435, 0.5327], ["O", 0.301, 0.0522, 0.2091], ["O", 0.2126, 0.0718, 0.5055], ["Al", 0.0446, 0.8488, 0.711], ["O", 0.281, 0.1609, 0.7303], ["O", 0.959, 0.4052, 0.412], ["O", 0.0308, 0.9612, 0.6689], ["Ga", 0.5282, 0.4705, 0.5266], ["Ga", 0.8335, 0.6621, 0.8006], ["O", 0.5521, 0.3492, 0.6774], ["O", 0.7826, 0.0606, 0.5366], ["O", 0.4753, 0.6782, 0.2915], ["O", 0.9092, 0.8112, 0.7551], ["Ga", 0.298, 0.704, 0.4543], ["Al", 0.3427, 0.0367, 0.7531], ["O", 0.2038, 0.8657, 0.7368], ["O", 0.6778, 0.8976, 0.7508], ["O", 0.5767, 0.1096, 0.6132], ["O", 0.2323, 0.6154, 0.2392], ["O", 0.819, 0.3334, 0.6595], ["Al", 0.0552, 0.3135, 0.43], ["Ga", 0.618, 0.6657, 0.331], ["O", 0.2647, 0.6281, 0.5181], ["O", 0.953, 0.9023, 0.4698], ["O", 0.1381, 0.686, 0.429], ["O", 0.5586, 0.8606, 0.8509], ["O", 0.9964, 0.3364, 0.2314], ["Ga", 0.2267, 0.4541, 0.5469], ["Al", 0.044, 0.5509, 0.8237], ["O", 0.2813, 0.1891, 0.3088], ["O", 0.031, 0.7008, 0.6767], ["O", 0.1589, 0.9132, 0.3118], ["Ga", 0.9393, 0.0187, 0.6312], ["O", 0.9927, 0.2353, 0.7258], ["O", 0.0388, 0.0295, 0.3876], ["Ga", 0.3614, 0.7449, 0.5761], ["O", 0.6147, 0.1779, 0.4529], ["O", 0.7322, 0.4118, 0.3701], ["O", 0.7412, 0.6371, 0.298], ["O", 0.4774, 0.5795, 0.8896], ["O", 0.4861, 0.0406, 0.9015], ["O", 0.0567, 0.1123, 0.5719], ["O", 0.4168, 0.653, 0.4161], ["O", 0.3389, 0.5796, 0.6014], ["O", 0.5106, 0.1899, 0.3037], ["Ga", 0.6775, 0.8407, 0.5283], ["Ga", 0.6294, 0.0021, 0.7946], ["O", 0.926, 0.5387, 0.5802], ["Ga", 0.0844, 0.51, 0.2856], ["O", 0.3213, 0.1532, 0.6147], ["O", 0.044, 0.8193, 0.5716], ["Al", 0.2777, 0.5212, 0.6638], ["O", 0.7418, 0.7529, 0.8298], ["Ga", 0.0958, 0.0489, 0.3195], ["Ga", 0.6644, 0.7066, 0.6222], ["Al", 0.2107, 0.1828, 0.7891], ["O", 0.8852, 0.143, 0.431], ["Ga", 0.6169, 0.2215, 0.6743], ["O", 0.6912, 0.88, 0.4601], ["O", 0.0675, 0.3597, 0.5935], ["Al", 0.4496, 0.0458, 0.4197], ["O", 0.031, 0.0743, 0.8008], ["Al", 0.8284, 0.5697, 0.3297], ["O", 0.5361, 0.9922, 0.3697], ["O", 0.4853, 0.4685, 0.3528], ["Ga", 0.1422, 0.0073, 0.4414], ["O", 0.1212, 0.53, 0.6712], ["Ga", 0.8473, 0.9292, 0.7906], ["Ga", 0.9843, 0.2306, 0.7952], ["O", 0.9721, 0.0709, 0.282], ["O", 0.6229, 0.3837, 0.5439], ["Ga", 0.7529, 0.3459, 0.7863], ["Ga", 0.8576, 0.9559, 0.4194], ["Al", 0.4001, 0.4792, 0.4115], ["Ga", 0.2736, 0.5316, 0.7975], ["Ga", 0.3776, 0.017, 0.626], ["O", 0.6007, 0.6507, 0.5525], ["O", 0.1961, 0.3387, 0.8033], ["Ga", 0.6543, 0.9962, 0.6061], ["O", 0.9258, 0.3715, 0.8098], ["Al", 0.4432, 0.284, 0.3417], ["O", 0.3103, 0.1126, 0.8187], ["O", 0.4732, 0.0199, 0.792], ["Ga", 0.3265, 0.0524, 0.2769], ["Ga", 0.9819, 0.4471, 0.6249], ["Ga", 0.5382, 0.7445, 0.7162], ["O", 0.8122, 0.5045, 0.4687], ["O", 0.161, 0.6045, 0.7708], ["O", 0.2235, 0.3635, 0.4099], ["O", 0.8212, 0.872, 0.5807], ["O", 0.7797, 0.629, 0.6392], ["O", 0.7705, 0.1759, 0.3074], ["O", 0.9114, 0.4914, 0.2968], ["O", 0.4544, 0.9455, 0.2693], ["Ga", 0.8592, 0.3428, 0.3489], ["Al", 0.9537, 0.6903, 0.6155], ["Al", 0.942, 0.2077, 0.2818], ["Al", 0.5638, 0.7028, 0.8418], ["O", 0.4542, 0.2187, 0.4029], ["O", 0.5848, 0.6165, 0.69], ["O", 0.4363, 0.8895, 0.453], ["O", 0.8436, 0.3064, 0.523], ["Al", 0.85, 0.2127, 0.6951], ["O", 0.6277, 0.3064, 0.8364], ["O", 0.5374, 0.8723, 0.5536], ["O", 0.3367, 0.3643, 0.5448], ["Al", 0.6769, 0.525, 0.6938], ["H", 0.4172, 0.5839, 0.2784], ["H", 0.2296, 0.5886, 0.2034], ["H", 0.9476, 0.3323, 0.2001], ["H", 0.3403, 0.0007, 0.1929], ["H", 0.5151, 0.8907, 0.8769], ["H", 0.5759, 0.0993, 0.9178], ["H", 0.1955, 0.5225, 0.8932], ["H", 0.4985, 0.5059, 0.8954]]}, "definitions": "The barrier for holes is the channel's valence edge less the insulator's, and that for electrons is the insulator's conduction edge less the channel's. By our own rule, the glass's valence edge passes over one filled level for every 20 anions, which in oxides usually puts it 0.2 to 0.7 eV under the highest, and with nitrogen can put it further. Its conduction edge passes over up to as many empty levels that are spread over fewer than ten atoms.", "run_times": ["r²SCAN and HSE06 on the channel in our DFT code, 2 runs (3 to 12 atoms): 8 to 30 s each on 16 vCPUs (AMD EPYC, Intel Xeon).", "melt, quench and vibrations of the glass with PET-MAD, 6 runs (125 atoms): 1,431 to 3,516 s each on 4 vCPUs (AMD EPYC, Intel Xeon).", "r²SCAN relaxation of the glass in our DFT code, 6 runs (125 atoms): 185 to 654 s each on 16 vCPUs (AMD EPYC, Intel Xeon).", "levels of the glass in our DFT code, once with HSE06 and twice with dielectric-dependent PBE0, 6 runs (125 atoms): 289 to 630 s each on 16 vCPUs (AMD EPYC, Intel Xeon).", "melt and quench of the film with PET-MAD, 16 runs (147 atoms): 2,215 to 3,009 s each on 4 vCPUs (AMD EPYC).", "relaxation of the sheet on the film with PET-MAD and D3, 16 runs (183 atoms): 546 to 911 s each on 4 vCPUs (AMD EPYC).", "r²SCAN+rVV10 relaxation of the stack in our DFT code, 16 runs (183 atoms): 69 to 355 s each on 16 vCPUs (AMD EPYC, Intel Xeon)."]}